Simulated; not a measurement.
{"material": "amorphous Hf₂Lu₂O₇ on 4H-SiC", "family": "amorphous insulators on GaN and silicon carbide", "design": {"channel": "4H-SiC", "host": "Hf", "guest": "Lu", "share": 0.5, "nitrogen": 0}, "what": "one periodic stack of amorphous Hf₂Lu₂O₇ and 4H-SiC(0001), with two interfaces", "formula": "Hf16Lu16C120H24O68Si120", "method": "Quenched from the melt with the learned potential PET-MAD, and partly relaxed in r²SCAN with the channel's inner planes held. The barriers use this stack's line-up, HSE06 edges for the channel, and dielectric-dependent PBE0 edges for the vibrating glass. The channel is two mirrored halves, whose backs are capped with hydrogen and face each other across a gap.", "check_against_measurements": {"summary": "Barriers for holes were compared with 18 photoemission values from three groups, mostly of simple oxides on GaN. A change of insulator within one group's values was 0.63 eV off, against 1.03 eV for predicting no change, but among the metal oxides alone it was hardly better than predicting no change. Barriers for electrons failed the same check (1.6 eV off, no better than no change), and oxynitrides, the interface's own dipole and the other properties are unchecked.", "properties": {"barrier for holes": {"bar": "missed, with an error in a change of 0.63 eV, where 0.5 was allowed and predicting no change gives 1.03", "least_change_taken_as_resolved": "0.65 eV"}}, "failed": {"barrier for electrons": "an error in a change of 1.63 eV, against a bar of 0.50 and 1.60 for predicting no change"}}, "known_limit": "Against 12 measured cases on GaN and SiC, ten of this method's conduction edges were within about 0.8 eV, as often high as low. MgO's was about 3 eV too low, and that of an oxide of Al and Ti 1.5 eV too high. So a change in the barrier for electrons between insulators was no better than predicting none.", "caveats": ["By our own rule, a cell is partly crystallised if its cations' strongest Bragg peak is over half a perfect crystal's. Glassy ones have 0.15 to 0.4 of it, and some lie between.", "The hybrid's gaps of these glasses can miss those of real films by about 2 eV either way. Silica's is 9.9 eV against a measured 8.9 (Afanas'ev and Stesmans, 2000), and MgO's barriers on GaN are 2.3 eV for holes and 0.1 for electrons, against a measured 1.2 and 2.8 (Supardan and colleagues, 2019)."], "against_photoemission": "This very pair wasn't compared. In the check's Al₂Hf₂O₇ on 4H-SiC, the insulator's conduction edge over the channel's valence edge is 0.24 eV below one group's measured value, and the barrier for holes is 1.01 eV above one group's measured value. In the check's HfO₂ on 4H-SiC, the insulator's conduction edge over the channel's valence edge is 0.23 eV above one group's measured value, and the barrier for holes is 0.57 eV above one group's measured value. This design may miss by another amount.", "quench_ps": 13.8, "partly_crystallised": false, "strongest_bragg_peak_of_the_cations": 0.331, "barriers_ev": {"electrons": 0.408, "holes": 2.484}, "r2scan_gap_at_one_k_point_ev": 2.863, "largest_force_left_ev_angstrom": 0.049, "structure_from_learned_potential": {"lattice_angstrom": [[9.228, 5.328, 0.0], [-9.228, 5.328, 0.0], [0.0, 0.0, 44.097]], "sites_fractional": [["Si", 0.9984, 0.4996, 0.6219], ["Si", 0.1653, 0.8369, 0.6207], ["Si", 0.9983, 0.0045, 0.621], ["Si", 0.1647, 0.3362, 0.6219], ["Si", 0.3337, 0.6801, 0.6211], ["Si", 0.3307, 0.1633, 0.6223], ["Si", 0.4983, 0.5057, 0.6216], ["Si", 0.6659, 0.8374, 0.6219], ["Si", 0.5042, 0.0056, 0.6218], ["Si", 0.6677, 0.3387, 0.622], ["Si", 0.8336, 0.6706, 0.6217], ["Si", 0.8326, 0.1685, 0.6224], ["C", 0.1627, 0.6687, 0.6073], ["C", 0.3335, 0.0009, 0.607], ["C", 0.1676, 0.1702, 0.6079], ["C", 0.3324, 0.5064, 0.6084], ["C", 0.502, 0.8391, 0.6066], ["C", 0.4977, 0.3358, 0.6088], ["C", 0.6665, 0.6685, 0.6078], ["C", 0.8321, 0.0025, 0.6071], ["C", 0.6682, 0.1731, 0.6076], ["C", 0.8336, 0.5039, 0.6077], ["C", 0.9984, 0.8362, 0.6072], ["C", 0.9998, 0.3353, 0.6072], ["Si", 0.1658, 0.6668, 0.5644], ["Si", 0.3334, 0.0001, 0.5644], ["Si", 0.1668, 0.1673, 0.5647], ["Si", 0.3332, 0.5012, 0.5648], ["Si", 0.5005, 0.8345, 0.5643], ["Si", 0.4994, 0.3335, 0.5649], ["Si", 0.6667, 0.6668, 0.5646], ["Si", 0.8329, 0.0004, 0.5645], ["Si", 0.667, 0.1679, 0.5647], ["Si", 0.8334, 0.5006, 0.5646], ["Si", 0.9994, 0.8335, 0.5643], ["Si", 0.9999, 0.3336, 0.5646], ["C", 0.1667, 0.5, 0.5502], ["C", 0.3333, 0.8333, 0.5502], ["C", 0.1667, 1.0, 0.5502], ["C", 0.3333, 0.3333, 0.5502], ["C", 0.5, 0.6667, 0.5502], ["C", 0.5, 0.1667, 0.5502], ["C", 0.6667, 0.5, 0.5502], ["C", 0.8333, 0.8333, 0.5502], ["C", 0.6667, 1.0, 0.5502], ["C", 0.8333, 0.3333, 0.5502], ["C", 0.0, 0.6667, 0.5502], ["C", 0.0, 0.1667, 0.5502], ["Si", 0.1667, 0.5, 0.5073], ["Si", 0.3333, 0.8333, 0.5073], ["Si", 0.1667, 1.0, 0.5073], ["Si", 0.3333, 0.3333, 0.5073], ["Si", 0.5, 0.6667, 0.5073], ["Si", 0.5, 0.1667, 0.5073], ["Si", 0.6667, 0.5, 0.5073], ["Si", 0.8333, 0.8333, 0.5073], ["Si", 0.6667, 1.0, 0.5073], ["Si", 0.8333, 0.3333, 0.5073], ["Si", 0.0, 0.6667, 0.5073], ["Si", 0.0, 0.1667, 0.5073], ["C", 0.1667, 0.6667, 0.493], ["C", 0.3333, 0.0, 0.493], ["C", 0.1667, 0.1667, 0.493], ["C", 0.3333, 0.5, 0.493], ["C", 0.5, 0.8333, 0.493], ["C", 0.5, 0.3333, 0.493], ["C", 0.6667, 0.6667, 0.493], ["C", 0.8333, 0.0, 0.493], ["C", 0.6667, 0.1667, 0.493], ["C", 0.8333, 0.5, 0.493], ["C", 0.0, 0.8333, 0.493], ["C", 0.0, 0.3333, 0.493], ["Si", 0.1667, 0.6667, 0.4502], ["Si", 0.3333, 0.0, 0.4502], ["Si", 0.1667, 0.1667, 0.4502], ["Si", 0.3333, 0.5, 0.4502], ["Si", 0.5, 0.8333, 0.4502], ["Si", 0.5, 0.3333, 0.4502], ["Si", 0.6667, 0.6667, 0.4502], ["Si", 0.8333, 0.0, 0.4502], ["Si", 0.6667, 0.1667, 0.4502], ["Si", 0.8333, 0.5, 0.4502], ["Si", 0.0, 0.8333, 0.4502], ["Si", 0.0, 0.3333, 0.4502], ["C", 1.0, 0.5, 0.436], ["C", 0.1667, 0.8333, 0.436], ["C", 0.0, 0.0, 0.436], ["C", 0.1667, 0.3333, 0.436], ["C", 0.3333, 0.6667, 0.436], ["C", 0.3333, 0.1667, 0.436], ["C", 0.5, 0.5, 0.436], ["C", 0.6667, 0.8333, 0.436], ["C", 0.5, 1.0, 0.436], ["C", 0.6667, 0.3333, 0.436], ["C", 0.8333, 0.6667, 0.436], ["C", 0.8333, 0.1667, 0.436], ["Si", 1.0, 0.5, 0.3931], ["Si", 0.1667, 0.8333, 0.3931], ["Si", 0.0, 0.0, 0.3931], ["Si", 0.1667, 0.3333, 0.3931], ["Si", 0.3333, 0.6667, 0.3931], ["Si", 0.3333, 0.1667, 0.3931], ["Si", 0.5, 0.5, 0.3931], ["Si", 0.6667, 0.8333, 0.3931], ["Si", 0.5, 1.0, 0.3931], ["Si", 0.6667, 0.3333, 0.3931], ["Si", 0.8333, 0.6667, 0.3931], ["Si", 0.8333, 0.1667, 0.3931], ["C", 0.1667, 0.6667, 0.3788], ["C", 0.3333, 0.0, 0.3788], ["C", 0.1667, 0.1667, 0.3788], ["C", 0.3333, 0.5, 0.3788], ["C", 0.5, 0.8333, 0.3788], ["C", 0.5, 0.3333, 0.3788], ["C", 0.6667, 0.6667, 0.3788], ["C", 0.8333, 0.0, 0.3788], ["C", 0.6667, 0.1667, 0.3788], ["C", 0.8333, 0.5, 0.3788], ["C", 0.0, 0.8333, 0.3788], ["C", 0.0, 0.3333, 0.3788], ["H", 0.1667, 0.6667, 0.3545], ["H", 0.3333, 0.0, 0.3545], ["H", 0.1667, 0.1667, 0.3545], ["H", 0.3333, 0.5, 0.3545], ["H", 0.5, 0.8333, 0.3545], ["H", 0.5, 0.3333, 0.3545], ["H", 0.6667, 0.6667, 0.3545], ["H", 0.8333, 0.0, 0.3545], ["H", 0.6667, 0.1667, 0.3545], ["H", 0.8333, 0.5, 0.3545], ["H", 0.0, 0.8333, 0.3545], ["H", 0.0, 0.3333, 0.3545], ["Si", 0.9986, 0.5, 0.9994], ["Si", 0.1674, 0.8368, 0.9986], ["Si", 0.0043, 0.0027, 0.9994], ["Si", 0.1667, 0.3332, 0.0004], ["Si", 0.3314, 0.6689, 0.9997], ["Si", 0.3351, 0.1718, 0.0007], ["Si", 0.4996, 0.5033, 0.9988], ["Si", 0.6687, 0.8346, 0.0001], ["Si", 0.5047, 0.0093, 0.998], ["Si", 0.668, 0.3389, 0.9997], ["Si", 0.8362, 0.6709, 1.0], ["Si", 0.8341, 0.1643, 0.0024], ["C", 0.1649, 0.6677, 0.0137], ["C", 0.3361, 0.0034, 0.0131], ["C", 0.1676, 0.1693, 0.0149], ["C", 0.3331, 0.5014, 0.0138], ["C", 0.501, 0.838, 0.0127], ["C", 0.5018, 0.3385, 0.0141], ["C", 0.6664, 0.6672, 0.0138], ["C", 0.8352, 0.9986, 0.0149], ["C", 0.669, 0.1714, 0.0142], ["C", 0.8348, 0.5028, 0.014], ["C", 0.0019, 0.8364, 0.0143], ["C", 0.0011, 0.3348, 0.0141], ["Si", 0.166, 0.6668, 0.0567], ["Si", 0.3339, 0.0003, 0.0565], ["Si", 0.1667, 0.167, 0.0573], ["Si", 0.3334, 0.5, 0.0569], ["Si", 0.5, 0.8345, 0.0564], ["Si", 0.5004, 0.3346, 0.0569], ["Si", 0.6665, 0.6665, 0.0568], ["Si", 0.8338, 0.9992, 0.0574], ["Si", 0.6664, 0.1673, 0.0571], ["Si", 0.8338, 0.5006, 0.0569], ["Si", 0.0004, 0.834, 0.0569], ["Si", 0.0006, 0.334, 0.0572], ["C", 0.1667, 0.5, 0.0713], ["C", 0.3333, 0.8333, 0.0713], ["C", 0.1667, 1.0, 0.0713], ["C", 0.3333, 0.3333, 0.0713], ["C", 0.5, 0.6667, 0.0713], ["C", 0.5, 0.1667, 0.0713], ["C", 0.6667, 0.5, 0.0713], ["C", 0.8333, 0.8333, 0.0713], ["C", 0.6667, 1.0, 0.0713], ["C", 0.8333, 0.3333, 0.0713], ["C", 0.0, 0.6667, 0.0713], ["C", 0.0, 0.1667, 0.0713], ["Si", 0.1667, 0.5, 0.1142], ["Si", 0.3333, 0.8333, 0.1142], ["Si", 0.1667, 1.0, 0.1142], ["Si", 0.3333, 0.3333, 0.1142], ["Si", 0.5, 0.6667, 0.1142], ["Si", 0.5, 0.1667, 0.1142], ["Si", 0.6667, 0.5, 0.1142], ["Si", 0.8333, 0.8333, 0.1142], ["Si", 0.6667, 1.0, 0.1142], ["Si", 0.8333, 0.3333, 0.1142], ["Si", 0.0, 0.6667, 0.1142], ["Si", 0.0, 0.1667, 0.1142], ["C", 0.1667, 0.6667, 0.1285], ["C", 0.3333, 0.0, 0.1285], ["C", 0.1667, 0.1667, 0.1285], ["C", 0.3333, 0.5, 0.1285], ["C", 0.5, 0.8333, 0.1285], ["C", 0.5, 0.3333, 0.1285], ["C", 0.6667, 0.6667, 0.1285], ["C", 0.8333, 0.0, 0.1285], ["C", 0.6667, 0.1667, 0.1285], ["C", 0.8333, 0.5, 0.1285], ["C", 0.0, 0.8333, 0.1285], ["C", 0.0, 0.3333, 0.1285], ["Si", 0.1667, 0.6667, 0.1713], ["Si", 0.3333, 0.0, 0.1713], ["Si", 0.1667, 0.1667, 0.1713], ["Si", 0.3333, 0.5, 0.1713], ["Si", 0.5, 0.8333, 0.1713], ["Si", 0.5, 0.3333, 0.1713], ["Si", 0.6667, 0.6667, 0.1713], ["Si", 0.8333, 0.0, 0.1713], ["Si", 0.6667, 0.1667, 0.1713], ["Si", 0.8333, 0.5, 0.1713], ["Si", 0.0, 0.8333, 0.1713], ["Si", 0.0, 0.3333, 0.1713], ["C", 1.0, 0.5, 0.1855], ["C", 0.1667, 0.8333, 0.1855], ["C", 0.0, 0.0, 0.1855], ["C", 0.1667, 0.3333, 0.1855], ["C", 0.3333, 0.6667, 0.1855], ["C", 0.3333, 0.1667, 0.1855], ["C", 0.5, 0.5, 0.1855], ["C", 0.6667, 0.8333, 0.1855], ["C", 0.5, 1.0, 0.1855], ["C", 0.6667, 0.3333, 0.1855], ["C", 0.8333, 0.6667, 0.1855], ["C", 0.8333, 0.1667, 0.1855], ["Si", 1.0, 0.5, 0.2284], ["Si", 0.1667, 0.8333, 0.2284], ["Si", 0.0, 0.0, 0.2284], ["Si", 0.1667, 0.3333, 0.2284], ["Si", 0.3333, 0.6667, 0.2284], ["Si", 0.3333, 0.1667, 0.2284], ["Si", 0.5, 0.5, 0.2284], ["Si", 0.6667, 0.8333, 0.2284], ["Si", 0.5, 1.0, 0.2284], ["Si", 0.6667, 0.3333, 0.2284], ["Si", 0.8333, 0.6667, 0.2284], ["Si", 0.8333, 0.1667, 0.2284], ["C", 0.1667, 0.6667, 0.2427], ["C", 0.3333, 0.0, 0.2427], ["C", 0.1667, 0.1667, 0.2427], ["C", 0.3333, 0.5, 0.2427], ["C", 0.5, 0.8333, 0.2427], ["C", 0.5, 0.3333, 0.2427], ["C", 0.6667, 0.6667, 0.2427], ["C", 0.8333, 0.0, 0.2427], ["C", 0.6667, 0.1667, 0.2427], ["C", 0.8333, 0.5, 0.2427], ["C", 0.0, 0.8333, 0.2427], ["C", 0.0, 0.3333, 0.2427], ["H", 0.1667, 0.6667, 0.267], ["H", 0.3333, 0.0, 0.267], ["H", 0.1667, 0.1667, 0.267], ["H", 0.3333, 0.5, 0.267], ["H", 0.5, 0.8333, 0.267], ["H", 0.5, 0.3333, 0.267], ["H", 0.6667, 0.6667, 0.267], ["H", 0.8333, 0.0, 0.267], ["H", 0.6667, 0.1667, 0.267], ["H", 0.8333, 0.5, 0.267], ["H", 0.0, 0.8333, 0.267], ["H", 0.0, 0.3333, 0.267], ["Lu", 0.0178, 0.6796, 0.932], ["O", 0.693, 0.0133, 0.738], ["O", 0.5534, 0.5076, 0.8599], ["Lu", 0.365, 0.0043, 0.81], ["O", 0.1583, 0.468, 0.7192], ["Lu", 0.5032, 0.7928, 0.8708], ["Hf", 0.5806, 0.2178, 0.9274], ["O", 0.6162, 0.7933, 0.8294], ["O", 0.6614, 0.3446, 0.9626], ["O", 0.0076, 0.1374, 0.8478], ["O", 0.4999, 0.9699, 0.8997], ["O", 0.3343, 0.151, 0.6596], ["O", 0.7097, 0.5945, 0.8102], ["Lu", 0.3096, 0.5366, 0.6836], ["O", 0.1107, 0.9855, 0.8994], ["O", 0.8984, 0.8205, 0.8484], ["Lu", 0.1362, 0.3861, 0.8657], ["O", 0.0028, 0.6763, 0.709], ["Hf", 0.3261, 0.5192, 0.9338], ["O", 0.1615, 0.8463, 0.6585], ["Hf", 0.4182, 0.3, 0.8741], ["O", 0.463, 0.6529, 0.7219], ["O", 0.8239, 0.3319, 0.7156], ["O", 0.8409, 0.6755, 0.6606], ["O", 0.9878, 0.4853, 0.9614], ["Hf", 0.0117, 0.8644, 0.6859], ["O", 0.0046, 0.1628, 0.9108], ["O", 0.6214, 0.3496, 0.8902], ["O", 0.9389, 0.0029, 0.7888], ["O", 0.0245, 0.0172, 0.9627], ["Lu", 0.3491, 0.9523, 0.6888], ["Lu", 0.984, 0.2749, 0.6929], ["O", 0.8368, 0.6598, 0.9031], ["O", 0.0334, 0.4782, 0.8424], ["O", 0.3457, 0.3484, 0.7204], ["O", 0.6902, 0.7645, 0.7668], ["O", 0.0005, 0.1454, 0.7255], ["O", 0.5183, 0.0433, 0.7752], ["Hf", 0.1822, 0.1413, 0.9327], ["Hf", 0.7902, 0.8116, 0.8107], ["O", 0.2896, 0.325, 0.8379], ["Hf", 0.2924, 0.4717, 0.751], ["O", 0.6611, 0.8264, 0.6582], ["Hf", 0.9668, 0.3065, 0.9349], ["Lu", 0.6717, 0.9889, 0.932], ["O", 0.9159, 0.697, 0.7655], ["O", 0.4855, 0.6634, 0.9095], ["O", 0.1595, 0.9566, 0.7204], ["Lu", 0.3999, 0.2458, 0.755], ["O", 0.4926, 0.5103, 0.6606], ["Hf", 0.6542, 0.187, 0.7422], ["Hf", 0.7035, 0.5649, 0.7629], ["O", 0.3214, 0.6571, 0.9629], ["Lu", 0.7696, 0.5579, 0.8623], ["O", 0.0032, 0.0022, 0.658], ["Hf", 0.1314, 0.1735, 0.809], ["Hf", 0.8584, 0.9774, 0.7451], ["Lu", 0.6484, 0.6945, 0.6927], ["O", 0.8378, 0.1683, 0.6585], ["Hf", 0.8458, 0.498, 0.6892], ["O", 0.1625, 0.7544, 0.8955], ["O", 0.7405, 0.8893, 0.8973], ["O", 0.8388, 0.1521, 0.9655], ["O", 0.299, 0.338, 0.9052], ["O", 0.6401, 0.3442, 0.765], ["O", 0.315, 0.8195, 0.729], ["O", 0.4939, 0.5149, 0.9608], ["O", 0.2595, 0.1101, 0.7891], ["O", 0.3746, 0.1407, 0.9103], ["Lu", 0.6859, 0.6811, 0.9314], ["O", 0.3453, 0.6317, 0.7839], ["O", 0.4688, 0.4579, 0.7733], ["O", 0.8381, 0.673, 0.963], ["O", 0.205, 0.8083, 0.7892], ["O", 0.985, 0.4884, 0.6594], ["O", 0.4858, 0.1619, 0.7178], ["O", 0.5092, 0.0099, 0.6582], ["O", 0.6729, 0.3618, 0.6597], ["Lu", 0.4621, 0.544, 0.8195], ["O", 0.1606, 0.3229, 0.7809], ["O", 0.1637, 0.3431, 0.6594], ["O", 0.5285, 0.037, 0.9606], ["O", 0.3278, 0.7009, 0.6576], ["O", 0.1614, 0.8338, 0.9622], ["O", 0.1615, 0.3287, 0.9617], ["O", 0.3312, 0.5914, 0.8503], ["O", 0.3524, 0.1093, 0.8511], ["Hf", 0.3067, 0.9477, 0.885], ["O", 0.7685, 0.222, 0.9159], ["Lu", 0.4797, 0.326, 0.6858], ["Lu", 0.2061, 0.6537, 0.8223], ["Lu", 0.4832, 0.8224, 0.7554], ["O", 0.1344, 0.4671, 0.9109], ["O", 0.3355, 0.1838, 0.9641], ["O", 0.676, 0.8359, 0.9627], ["Hf", 0.1193, 0.7868, 0.747], ["Hf", 0.9414, 0.9815, 0.8797], ["O", 0.8475, 0.8411, 0.713], ["O", 0.3543, 0.8596, 0.8457], ["O", 0.6801, 0.5176, 0.7141]]}, "structure_after_r2scan": {"lattice_angstrom": [[9.228, 5.328, 0.0], [-9.228, 5.328, 0.0], [0.0, 0.0, 44.097]], "sites_fractional": [["Si", 0.9988, 0.4965, 0.6212], ["Si", 0.1647, 0.8343, 0.6198], ["Si", 0.9976, 0.0011, 0.6217], ["Si", 0.1644, 0.3333, 0.6217], ["Si", 0.3336, 0.6796, 0.6211], ["Si", 0.3293, 0.1599, 0.6217], ["Si", 0.4967, 0.4997, 0.6221], ["Si", 0.6641, 0.8325, 0.6227], ["Si", 0.505, 0.0045, 0.621], ["Si", 0.6676, 0.3352, 0.6213], ["Si", 0.8334, 0.6669, 0.6218], ["Si", 0.8322, 0.1655, 0.6222], ["C", 0.1629, 0.6665, 0.607], ["C", 0.3333, 0.9983, 0.6065], ["C", 0.166, 0.1672, 0.6078], ["C", 0.3325, 0.5051, 0.6089], ["C", 0.5022, 0.8369, 0.6067], ["C", 0.4972, 0.3324, 0.6084], ["C", 0.6653, 0.6645, 0.6083], ["C", 0.8309, 0.9983, 0.6077], ["C", 0.6689, 0.1709, 0.607], ["C", 0.8338, 0.5014, 0.6075], ["C", 0.9976, 0.8339, 0.6072], ["C", 0.9996, 0.3322, 0.6069], ["Si", 0.1659, 0.6664, 0.5642], ["Si", 0.3334, 0.9996, 0.5642], ["Si", 0.1662, 0.1666, 0.5647], ["Si", 0.3333, 0.5012, 0.5649], ["Si", 0.5007, 0.8341, 0.5644], ["Si", 0.4994, 0.3331, 0.5648], ["Si", 0.6664, 0.6661, 0.5649], ["Si", 0.8326, 0.9995, 0.5648], ["Si", 0.6673, 0.1675, 0.5645], ["Si", 0.8335, 0.5002, 0.5645], ["Si", 0.9991, 0.8332, 0.5643], ["Si", 0.9998, 0.3328, 0.5644], ["C", 0.1667, 0.5, 0.5502], ["C", 0.3333, 0.8333, 0.5502], ["C", 0.1667, 1.0, 0.5502], ["C", 0.3333, 0.3333, 0.5502], ["C", 0.5, 0.6667, 0.5502], ["C", 0.5, 0.1667, 0.5502], ["C", 0.6667, 0.5, 0.5502], ["C", 0.8333, 0.8333, 0.5502], ["C", 0.6667, 1.0, 0.5502], ["C", 0.8333, 0.3333, 0.5502], ["C", 0.0, 0.6667, 0.5502], ["C", 0.0, 0.1667, 0.5502], ["Si", 0.1667, 0.5, 0.5073], ["Si", 0.3333, 0.8333, 0.5073], ["Si", 0.1667, 1.0, 0.5073], ["Si", 0.3333, 0.3333, 0.5073], ["Si", 0.5, 0.6667, 0.5073], ["Si", 0.5, 0.1667, 0.5073], ["Si", 0.6667, 0.5, 0.5073], ["Si", 0.8333, 0.8333, 0.5073], ["Si", 0.6667, 1.0, 0.5073], ["Si", 0.8333, 0.3333, 0.5073], ["Si", 0.0, 0.6667, 0.5073], ["Si", 0.0, 0.1667, 0.5073], ["C", 0.1667, 0.6667, 0.493], ["C", 0.3333, 0.0, 0.493], ["C", 0.1667, 0.1667, 0.493], ["C", 0.3333, 0.5, 0.493], ["C", 0.5, 0.8333, 0.493], ["C", 0.5, 0.3333, 0.493], ["C", 0.6667, 0.6667, 0.493], ["C", 0.8333, 0.0, 0.493], ["C", 0.6667, 0.1667, 0.493], ["C", 0.8333, 0.5, 0.493], ["C", 0.0, 0.8333, 0.493], ["C", 0.0, 0.3333, 0.493], ["Si", 0.1667, 0.6667, 0.4502], ["Si", 0.3333, 0.0, 0.4502], ["Si", 0.1667, 0.1667, 0.4502], ["Si", 0.3333, 0.5, 0.4502], ["Si", 0.5, 0.8333, 0.4502], ["Si", 0.5, 0.3333, 0.4502], ["Si", 0.6667, 0.6667, 0.4502], ["Si", 0.8333, 0.0, 0.4502], ["Si", 0.6667, 0.1667, 0.4502], ["Si", 0.8333, 0.5, 0.4502], ["Si", 0.0, 0.8333, 0.4502], ["Si", 0.0, 0.3333, 0.4502], ["C", 1.0, 0.5, 0.436], ["C", 0.1667, 0.8333, 0.436], ["C", 0.0, 0.0, 0.436], ["C", 0.1667, 0.3333, 0.436], ["C", 0.3333, 0.6667, 0.436], ["C", 0.3333, 0.1667, 0.436], ["C", 0.5, 0.5, 0.436], ["C", 0.6667, 0.8333, 0.436], ["C", 0.5, 1.0, 0.436], ["C", 0.6667, 0.3333, 0.436], ["C", 0.8333, 0.6667, 0.436], ["C", 0.8333, 0.1667, 0.436], ["Si", 1.0, 0.5, 0.3931], ["Si", 0.1667, 0.8333, 0.3931], ["Si", 0.0, 0.0, 0.3931], ["Si", 0.1667, 0.3333, 0.3931], ["Si", 0.3333, 0.6667, 0.3931], ["Si", 0.3333, 0.1667, 0.3931], ["Si", 0.5, 0.5, 0.3931], ["Si", 0.6667, 0.8333, 0.3931], ["Si", 0.5, 1.0, 0.3931], ["Si", 0.6667, 0.3333, 0.3931], ["Si", 0.8333, 0.6667, 0.3931], ["Si", 0.8333, 0.1667, 0.3931], ["C", 0.1667, 0.6667, 0.3788], ["C", 0.3333, 0.0, 0.3788], ["C", 0.1667, 0.1667, 0.3788], ["C", 0.3333, 0.5, 0.3788], ["C", 0.5, 0.8333, 0.3788], ["C", 0.5, 0.3333, 0.3788], ["C", 0.6667, 0.6667, 0.3788], ["C", 0.8333, 0.0, 0.3788], ["C", 0.6667, 0.1667, 0.3788], ["C", 0.8333, 0.5, 0.3788], ["C", 0.0, 0.8333, 0.3788], ["C", 0.0, 0.3333, 0.3788], ["H", 0.1667, 0.6667, 0.3545], ["H", 0.3333, 0.0, 0.3545], ["H", 0.1667, 0.1667, 0.3545], ["H", 0.3333, 0.5, 0.3545], ["H", 0.5, 0.8333, 0.3545], ["H", 0.5, 0.3333, 0.3545], ["H", 0.6667, 0.6667, 0.3545], ["H", 0.8333, 0.0, 0.3545], ["H", 0.6667, 0.1667, 0.3545], ["H", 0.8333, 0.5, 0.3545], ["H", 0.0, 0.8333, 0.3545], ["H", 0.0, 0.3333, 0.3545], ["Si", 0.9977, 0.4957, 0.9993], ["Si", 0.1668, 0.8338, 0.9986], ["Si", 0.0028, 0.9987, 0.0001], ["Si", 0.1652, 0.3284, 0.0005], ["Si", 0.3306, 0.6642, 0.9991], ["Si", 0.3353, 0.168, 0.0005], ["Si", 0.4987, 0.4987, 0.9994], ["Si", 0.6678, 0.8307, 0.0001], ["Si", 0.5041, 0.0044, 0.9982], ["Si", 0.6675, 0.3362, 0.0005], ["Si", 0.8359, 0.6679, 0.0005], ["Si", 0.8332, 0.1606, 0.0024], ["C", 0.1649, 0.6647, 0.0131], ["C", 0.3357, 0.0001, 0.0131], ["C", 0.1678, 0.1658, 0.0148], ["C", 0.3319, 0.4978, 0.0137], ["C", 0.4999, 0.8337, 0.0124], ["C", 0.5007, 0.3345, 0.0144], ["C", 0.6659, 0.6641, 0.014], ["C", 0.8339, 0.9952, 0.015], ["C", 0.6683, 0.1681, 0.0142], ["C", 0.8349, 0.5002, 0.0141], ["C", 0.0017, 0.8334, 0.0146], ["C", 0.0002, 0.3313, 0.0141], ["Si", 0.1659, 0.6662, 0.0564], ["Si", 0.3338, 0.9997, 0.0564], ["Si", 0.1668, 0.1665, 0.0573], ["Si", 0.333, 0.4993, 0.0568], ["Si", 0.4996, 0.8336, 0.0563], ["Si", 0.5, 0.3338, 0.0571], ["Si", 0.6664, 0.666, 0.0569], ["Si", 0.8334, 0.9984, 0.0574], ["Si", 0.6664, 0.1667, 0.0571], ["Si", 0.8339, 0.5001, 0.057], ["Si", 0.0004, 0.8334, 0.057], ["Si", 0.0004, 0.3335, 0.0572], ["C", 0.1667, 0.5, 0.0713], ["C", 0.3333, 0.8333, 0.0713], ["C", 0.1667, 1.0, 0.0713], ["C", 0.3333, 0.3333, 0.0713], ["C", 0.5, 0.6667, 0.0713], ["C", 0.5, 0.1667, 0.0713], ["C", 0.6667, 0.5, 0.0713], ["C", 0.8333, 0.8333, 0.0713], ["C", 0.6667, 1.0, 0.0713], ["C", 0.8333, 0.3333, 0.0713], ["C", 0.0, 0.6667, 0.0713], ["C", 0.0, 0.1667, 0.0713], ["Si", 0.1667, 0.5, 0.1142], ["Si", 0.3333, 0.8333, 0.1142], ["Si", 0.1667, 1.0, 0.1142], ["Si", 0.3333, 0.3333, 0.1142], ["Si", 0.5, 0.6667, 0.1142], ["Si", 0.5, 0.1667, 0.1142], ["Si", 0.6667, 0.5, 0.1142], ["Si", 0.8333, 0.8333, 0.1142], ["Si", 0.6667, 1.0, 0.1142], ["Si", 0.8333, 0.3333, 0.1142], ["Si", 0.0, 0.6667, 0.1142], ["Si", 0.0, 0.1667, 0.1142], ["C", 0.1667, 0.6667, 0.1285], ["C", 0.3333, 0.0, 0.1285], ["C", 0.1667, 0.1667, 0.1285], ["C", 0.3333, 0.5, 0.1285], ["C", 0.5, 0.8333, 0.1285], ["C", 0.5, 0.3333, 0.1285], ["C", 0.6667, 0.6667, 0.1285], ["C", 0.8333, 0.0, 0.1285], ["C", 0.6667, 0.1667, 0.1285], ["C", 0.8333, 0.5, 0.1285], ["C", 0.0, 0.8333, 0.1285], ["C", 0.0, 0.3333, 0.1285], ["Si", 0.1667, 0.6667, 0.1713], ["Si", 0.3333, 0.0, 0.1713], ["Si", 0.1667, 0.1667, 0.1713], ["Si", 0.3333, 0.5, 0.1713], ["Si", 0.5, 0.8333, 0.1713], ["Si", 0.5, 0.3333, 0.1713], ["Si", 0.6667, 0.6667, 0.1713], ["Si", 0.8333, 0.0, 0.1713], ["Si", 0.6667, 0.1667, 0.1713], ["Si", 0.8333, 0.5, 0.1713], ["Si", 0.0, 0.8333, 0.1713], ["Si", 0.0, 0.3333, 0.1713], ["C", 1.0, 0.5, 0.1855], ["C", 0.1667, 0.8333, 0.1855], ["C", 0.0, 0.0, 0.1855], ["C", 0.1667, 0.3333, 0.1855], ["C", 0.3333, 0.6667, 0.1855], ["C", 0.3333, 0.1667, 0.1855], ["C", 0.5, 0.5, 0.1855], ["C", 0.6667, 0.8333, 0.1855], ["C", 0.5, 1.0, 0.1855], ["C", 0.6667, 0.3333, 0.1855], ["C", 0.8333, 0.6667, 0.1855], ["C", 0.8333, 0.1667, 0.1855], ["Si", 1.0, 0.5, 0.2284], ["Si", 0.1667, 0.8333, 0.2284], ["Si", 0.0, 0.0, 0.2284], ["Si", 0.1667, 0.3333, 0.2284], ["Si", 0.3333, 0.6667, 0.2284], ["Si", 0.3333, 0.1667, 0.2284], ["Si", 0.5, 0.5, 0.2284], ["Si", 0.6667, 0.8333, 0.2284], ["Si", 0.5, 1.0, 0.2284], ["Si", 0.6667, 0.3333, 0.2284], ["Si", 0.8333, 0.6667, 0.2284], ["Si", 0.8333, 0.1667, 0.2284], ["C", 0.1667, 0.6667, 0.2427], ["C", 0.3333, 0.0, 0.2427], ["C", 0.1667, 0.1667, 0.2427], ["C", 0.3333, 0.5, 0.2427], ["C", 0.5, 0.8333, 0.2427], ["C", 0.5, 0.3333, 0.2427], ["C", 0.6667, 0.6667, 0.2427], ["C", 0.8333, 0.0, 0.2427], ["C", 0.6667, 0.1667, 0.2427], ["C", 0.8333, 0.5, 0.2427], ["C", 0.0, 0.8333, 0.2427], ["C", 0.0, 0.3333, 0.2427], ["H", 0.1667, 0.6667, 0.267], ["H", 0.3333, 0.0, 0.267], ["H", 0.1667, 0.1667, 0.267], ["H", 0.3333, 0.5, 0.267], ["H", 0.5, 0.8333, 0.267], ["H", 0.5, 0.3333, 0.267], ["H", 0.6667, 0.6667, 0.267], ["H", 0.8333, 0.0, 0.267], ["H", 0.6667, 0.1667, 0.267], ["H", 0.8333, 0.5, 0.267], ["H", 0.0, 0.8333, 0.267], ["H", 0.0, 0.3333, 0.267], ["Lu", 0.0127, 0.6714, 0.9332], ["O", 0.6837, 0.9777, 0.7406], ["O", 0.5472, 0.4753, 0.8591], ["Lu", 0.3582, 0.9677, 0.81], ["O", 0.1605, 0.4366, 0.7193], ["Lu", 0.4989, 0.7583, 0.8703], ["Hf", 0.5729, 0.2069, 0.9305], ["O", 0.609, 0.7611, 0.8284], ["O", 0.6618, 0.3429, 0.9634], ["O", 0.0048, 0.1101, 0.8477], ["O", 0.4945, 0.9295, 0.8992], ["O", 0.3283, 0.1446, 0.6586], ["O", 0.7132, 0.5644, 0.8106], ["Lu", 0.3082, 0.536, 0.6834], ["O", 0.0987, 0.9611, 0.9009], ["O", 0.8908, 0.7942, 0.8496], ["Lu", 0.134, 0.3514, 0.8667], ["O", 0.0048, 0.6603, 0.7064], ["Hf", 0.3201, 0.501, 0.9345], ["O", 0.1602, 0.8398, 0.6575], ["Hf", 0.4112, 0.2698, 0.8743], ["O", 0.464, 0.6215, 0.7216], ["O", 0.8293, 0.309, 0.7143], ["O", 0.84, 0.6683, 0.6606], ["O", 0.9872, 0.4784, 0.9611], ["Hf", 0.0148, 0.8553, 0.6862], ["O", 0.9941, 0.1454, 0.9103], ["O", 0.6136, 0.3285, 0.8918], ["O", 0.9332, 0.9707, 0.7895], ["O", 0.0202, 0.0097, 0.9633], ["Lu", 0.347, 0.9135, 0.6864], ["Lu", 0.9885, 0.2477, 0.6926], ["O", 0.8267, 0.6366, 0.9041], ["O", 0.0333, 0.4396, 0.8412], ["O", 0.3417, 0.3019, 0.7225], ["O", 0.6946, 0.7288, 0.7667], ["O", 0.9926, 0.1111, 0.7255], ["O", 0.5001, 0.0212, 0.7725], ["Hf", 0.1768, 0.1196, 0.9331], ["Hf", 0.7842, 0.7786, 0.8112], ["O", 0.2853, 0.2909, 0.8378], ["Hf", 0.2949, 0.4301, 0.75], ["O", 0.6534, 0.8133, 0.6592], ["Hf", 0.9626, 0.2953, 0.9347], ["Lu", 0.6735, 0.9799, 0.9313], ["O", 0.9188, 0.6482, 0.764], ["O", 0.4801, 0.6284, 0.9084], ["O", 0.1664, 0.9325, 0.7209], ["Lu", 0.4026, 0.1987, 0.7559], ["O", 0.4865, 0.4942, 0.6611], ["Hf", 0.658, 0.1598, 0.7398], ["Hf", 0.7057, 0.5305, 0.7626], ["O", 0.3216, 0.647, 0.9622], ["Lu", 0.7627, 0.5312, 0.8636], ["O", 0.0009, 0.9948, 0.6589], ["Hf", 0.1259, 0.1435, 0.8087], ["Hf", 0.8515, 0.9457, 0.7462], ["Lu", 0.652, 0.6728, 0.6912], ["O", 0.8374, 0.1647, 0.6583], ["Hf", 0.8459, 0.4761, 0.6888], ["O", 0.1539, 0.7332, 0.896], ["O", 0.7334, 0.8655, 0.8978], ["O", 0.8382, 0.1455, 0.9657], ["O", 0.2923, 0.3113, 0.9052], ["O", 0.6476, 0.3124, 0.7641], ["O", 0.3088, 0.774, 0.7258], ["O", 0.4916, 0.5041, 0.9615], ["O", 0.2507, 0.0735, 0.7902], ["O", 0.3688, 0.1109, 0.9105], ["Lu", 0.68, 0.6669, 0.9324], ["O", 0.348, 0.5944, 0.7834], ["O", 0.4682, 0.4148, 0.774], ["O", 0.8385, 0.6697, 0.9636], ["O", 0.213, 0.7718, 0.7867], ["O", 0.9896, 0.4844, 0.6585], ["O", 0.4917, 0.1327, 0.7153], ["O", 0.5135, 0.0127, 0.6573], ["O", 0.6735, 0.3539, 0.659], ["Lu", 0.4586, 0.5082, 0.8185], ["O", 0.1548, 0.2928, 0.7807], ["O", 0.1661, 0.3396, 0.6592], ["O", 0.5282, 0.0284, 0.9605], ["O", 0.3285, 0.7061, 0.6582], ["O", 0.161, 0.8326, 0.962], ["O", 0.1575, 0.3185, 0.9618], ["O", 0.3279, 0.556, 0.8499], ["O", 0.3558, 0.0799, 0.8515], ["Hf", 0.3097, 0.9192, 0.8853], ["O", 0.7601, 0.2102, 0.917], ["Lu", 0.4774, 0.3023, 0.6862], ["Lu", 0.2053, 0.614, 0.8209], ["Lu", 0.4701, 0.7866, 0.7553], ["O", 0.1332, 0.4489, 0.9104], ["O", 0.3392, 0.1777, 0.9635], ["O", 0.6726, 0.8278, 0.9627], ["Hf", 0.12, 0.7543, 0.7449], ["Hf", 0.9341, 0.9576, 0.8801], ["O", 0.8472, 0.8156, 0.7137], ["O", 0.3455, 0.8218, 0.8457], ["O", 0.6806, 0.4939, 0.7139]]}, "definitions": "The barrier for holes is the channel's valence edge less the insulator's, and that for electrons is the insulator's conduction edge less the channel's. By our own rule, the glass's valence edge passes over one filled level for every 20 anions, which in oxides usually puts it 0.2 to 0.7 eV under the highest, and with nitrogen can put it further. Its conduction edge passes over up to as many empty levels that are spread over fewer than ten atoms.", "run_times": ["r²SCAN and HSE06 on the channel's crystal (8 atoms): 8 s on 16 vCPUs (Intel Xeon).", "melt, quench and vibrations of the glass with PET-MAD, 6 runs (99 atoms): 1,200 to 2,535 s each on 4 vCPUs (AMD EPYC, Intel Xeon).", "r²SCAN relaxation of the glass in the DFT code, 6 runs (99 atoms): 207 to 644 s each on 16 vCPUs (AMD EPYC, Intel Xeon).", "levels of the glass in the DFT code, once with HSE06 and twice with dielectric-dependent PBE0, 6 runs (99 atoms): 538 to 1,775 s each on 16 vCPUs (AMD EPYC, Intel Xeon).", "melt and quench of the insulator on the channel with PET-MAD, 10 runs (268 atoms): 843 to 1,823 s each on 16 vCPUs (AMD EPYC, Intel Xeon).", "r²SCAN relaxation of the stack in the DFT code, 10 runs (364 atoms): 290 to 634 s each on 16 vCPUs (Intel Xeon)."]}